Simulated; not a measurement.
{"formula": "U2Co2In", "space_group": "P4/mbm", "property": "orbital make-up of the electronic states", "method": {"name": "r²SCAN, with Löwdin's projections of the states", "program": "our DFT code", "known_error": "In our tests on 61 crystals, our DFT code and VASP agreed within 0.05 eV on a centre and 1 point on a share nine times in ten, but another choice of orbitals often changes a share by 10 to 60% of itself, and typically moves a centre by 0.1 eV, or by 0.3 for an early metal's d and 0.7 for a metal's p."}, "notes": ["Our DFT code projects the states on free atoms' orbitals, made orthogonal by Löwdin's method, and our own script averages over energy, so counts and shares are approximate.", "A shell's centre is the mean energy of the middle 80% of its filled states, over all its element's atoms, and its marks are the means around their 10% and 90% points. Its count includes its share of the bonds, so a formally empty shell has one too.", "Energies are from the Fermi level, and states are counted down to −12 eV, or −17 for U 6d, In 5s and In 5p. A shell may have gaps between its marks, so its centre is a mean and needn't be a level. Weight in a distant band can pull a mark far out, and the centre too.", "In reality the 5f states of U are much changed by spin–orbit coupling and by correlation, which are left out, so their figures are only a rough guide.", "Densities of states are of both spins, and are converged to about 5%, except beside narrow peaks and in dips. Those at the Fermi level are averaged over about 0.1 eV, so beside a steep edge they take in its tail.", "The rest of the states lies in shells that aren't named, such as most elements' outer s, or in no orbital, as between the atoms. Most metals' empty p shells aren't projected on, so their neighbours' counts and shares take in part of that weight.", "The d shell of U is wide enough to take in part of the neighbours' states, so its weight in the filled states and at the Fermi level can be too high.", "These states are calculated without spin–orbit coupling, which would split In 5p.", "The remaining notes are on the crystal's structure and ground state.", "r²SCAN puts the magnetic metals Cr, Fe and Co too low in energy beside many of their compounds, so one that has been made can seem unstable, most of all where that element is among its competing phases.", "A partly filled 5f shell has several states in r²SCAN, and a calculation can end in one that is up to 0.1 eV per atom above the lowest, with another gap and another ranking of the magnetic orders. In our tests, r²SCAN's volumes for metals with moments on uranium ran from 4% too small to 7% too large.", "DFT can miss strong correlation in the 5f bands of uranium, so the real states at the Fermi level may be quite different.", "r²SCAN can give a metal moments that are too large, or that the real one lacks, and can choose the wrong order."], "caution": "The crystal's structure or ground state is in some doubt; see the notes after the results.", "values": {"filled_shells": {"U 6d": {"electrons_per_atom": 3.1, "centre_eV": -2.65, "lower_mark_eV": -5.1, "upper_mark_eV": -0.7}, "U 5f": {"electrons_per_atom": 2.9, "centre_eV": -0.94, "lower_mark_eV": -2.4, "upper_mark_eV": -0.2}, "Co 3d": {"electrons_per_atom": 7.8, "centre_eV": -2.2, "lower_mark_eV": -3.3, "upper_mark_eV": -1.0}, "In 5s": {"electrons_per_atom": 1.0, "centre_eV": -5.97, "lower_mark_eV": -7.3, "upper_mark_eV": -2.2}, "In 5p": {"electrons_per_atom": 1.9, "centre_eV": -2.5, "lower_mark_eV": -4.9, "upper_mark_eV": -0.6}}, "states_at_the_fermi_level_per_eV_per_atom": 1.2, "mean_states_per_eV_per_atom_in_ranges_from_the_fermi_level": {"−1.5 to 0 eV": 1.36, "−0.3 to 0 eV": 1.19, "0 to 0.3 eV": 1.56, "0 to 1.5 eV": 1.84}, "shares_at_the_fermi_level_percent": {"U 5f": 58, "Co 3d": 17, "U 6d": 14, "In 5p": 5, "In 5s": 1, "the rest": 5}, "states_at_the_fermi_level_per_eV_per_atom_of_its_element": {"U 6d": 0.43, "U 5f": 1.75, "Co 3d": 0.51, "In 5s": 0.031, "In 5p": 0.29}}, "structure": {"cell": {"a": 7.436, "c": 3.39}, "sites": [["U", "4g", 0.1625, 0.6625, 0], ["Co", "4h", 0.3615, 0.8615, 0.5], ["In", "2b", 0, 0, 0.5]], "relaxed_in": "r²SCAN", "starting_structure": "a calculated one from the Materials Project"}, "ground_state": {"method": "r²SCAN", "program": "our DFT code", "energy_above_hull_meV_per_atom": 97, "magnetic_order": "ferrimagnetic"}, "notes_on_the_results": {"notes": ["Within 1.5 eV of the Fermi level the density of states, per eV and atom and averaged over about 0.1 eV, is highest (3.08) at the upper end of that range. Within 1.5 eV of the Fermi level it is lowest (1.09) at −1.00 eV.", "The remaining notes are on the crystal's structure and ground state.", "The ground state's moments on uranium are the spins alone, without the orbital moments that spin–orbit coupling brings. The real moments on uranium, and their order, may be quite different, and in many such metals they vanish."]}, "run_times": {"this_property": ["Our DFT code, r²SCAN single point with density of states (10 atoms, 275 k-points, 1,539-point k-mesh for the density of states, spin-polarised): 74 s on 16 vCPUs (AMD EPYC)."]}}